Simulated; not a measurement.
{"formula": "BaTa2O6", "space_group": "P-31m", "property": "point defect", "of": {"defect": "interstitial H"}, "method": {"name": "DD-RSH-CAM supercell at one k-point, with the atoms held where r²SCAN left them after a search in PBEsol, and corrected for its size", "program": "VASP 6.6.1, with our DFT code for the band gap and the permittivities, and pydefect 0.10.1 for the correction", "known_error": "Hydrogen's levels were 0.13 eV from measured ones on average in eight semiconductors, though in wide gaps it came out deep where a shallow state is also seen."}, "notes": ["Charges from +1 to −1 were calculated, in a supercell of 72 atoms whose images lie 10.7 Å apart. There, at one mean-value k-point, away from Γ, VASP relaxed ten defect structures with PBEsol, and then, with r²SCAN, the best at each charge that the defect held. A relaxation stops, often at its first step in the second functional, once it is predicted to gain under 4 meV more in the first or 8 meV in the second, and that gain is counted. One that runs out of steps may have up to 50 meV left. The size correction (after Kumagai and Oba) uses a static permittivity of 9.5 to 18.3 by axis.", "Only its likeliest places were calculated, so a lower one may have been missed. Only the nearest neighbours are listed, so longer bonds may be left out.", "The remaining notes are on the crystal's structure and ground state.", "In a wide-gap oxide of Ti, V, Nb, Ta, Mo or W, the gap in r²SCAN is typically 0 to 15% below the measured edge of absorption, by our tests."], "values": {"host_band_gap_eV": 7.63, "stable_charges": [1, -1], "transition_levels": [{"charges": "+1/-1", "above_valence_band_eV": 5.44, "below_conduction_band_eV": 2.19}]}, "structure": {"cell": {"a": 5.351, "c": 5.679}, "sites": [["Ba", "1a", 0, 0, 0], ["Ta", "2d", "1/3", "2/3", 0.5], ["O", "6k", 0.3953, 0, 0.303]], "relaxed_in": "r²SCAN", "starting_structure": "a calculated one from the Alexandria database"}, "ground_state": {"method": "r²SCAN", "program": "our DFT code", "energy_above_hull_meV_per_atom": 17, "magnetic_order": "none"}, "notes_on_the_results": {"notes": ["VASP then ran DD-RSH-CAM on four of the defect's structures and on the perfect cell, with the atoms held. Those are the states that were stable in r²SCAN or might become so, and the hybrid hasn't tested any other charge. The valence-band top is the perfect cell's highest level, moved by r²SCAN's step from its k-point to the true top, and the gap of 7.6 eV is DD-RSH-CAM's by our DFT code. These values leave out spin–orbit coupling, which narrows the ground state's gap by 0.05 eV. DD-RSH-CAM's share of exact exchange falls from 100% at short range to 27% at long range, which is the inverse of the crystal's electronic permittivity, and is half way between at 0.4 Å. Where a band edge is made of d levels whose shell isn't full, DD-RSH-CAM's gap can be far too wide: by 1 to 3 eV in the monoxides from MnO to NiO (Liu et al., 2020, J. Phys.: Condens. Matter 32, 015502). In our tests it is 0.7 eV too wide in TiO₂, whose shell is empty, and in LiCoO₂, whose cobalt has no moment, it is 6.5 eV where HSE06 gives 4.2.", "As the Fermi level rises through the gap, the defect's charge goes from +1 to −1. (+1/−1) lies 5.44 eV above the valence-band top and 2.19 eV below the conduction-band bottom. It takes more than one electron at once (negative U), and there the charge 0 lies 0.58 eV higher.", "Counting from the valence-band top, the study from r²SCAN's energies, in HSE06's gap of 5.9 eV, has (+1/−1) at 4.06 eV. That puts (+1/−1) 1.87 eV below HSE06's conduction-band bottom.", "At a charge of +1, it has 1 O at 0.98 Å. At a charge of −1, it has 2 Ta at 2.00 Å, 4 O at 2.14 to 2.34 Å and 1 Ba at 2.86 Å, and one O atom has moved 0.9 Å away from it.", "The remaining notes are on the crystal's structure and ground state.", "The crystal lies 17 meV per atom above another structure of this formula, one built by analogy with a form of BaNb₂O₆, in space group Pbam."]}, "run_times": {"this_property": ["Our DFT code, r²SCAN DFPT permittivity and Born charges with their ground state (9 atoms, 81 k-points, further k-points of its own for the field's response): 15 s on 4 vCPUs (AMD EPYC).", "Our DFT code, RPA@r²SCAN dielectric matrix at one q-point with its ground state (9 atoms, 3 k-points, 1,264 empty bands, 150 eV screening cutoff): 6 s on 16 vCPUs (AMD EPYC).", "Our DFT code, DD-RSH-CAM single point (9 atoms, 4×4×4 k-mesh): 9 s on 16 vCPUs (AMD EPYC).", "Our DFT code, DD-RSH-CAM's screened stand-in single point with band energies (9 atoms, 4×4×4 k-mesh, bands at 5 k-points): 29 s on 16 vCPUs (AMD EPYC).", "Our DFT code, r²SCAN single point (9 atoms, 81 k-points): 4 s on 4 vCPUs (AMD EPYC 9R45).", "Our DFT code, HSE06 single point with band energies (9 atoms, 4×4×4 k-mesh, bands at 5 k-points): 67 s on 16 vCPUs (Intel Xeon).", "Our DFT code, r²SCAN single point with band energies (9 atoms, 180 k-points, bands at 4 k-points): 8 s on 4 vCPUs (Intel Xeon 6975P-C).", "Our DFT code, r²SCAN DFPT Γ-point phonons, permittivity and Born charges with their ground state (9 atoms, 81 k-points, further k-points of its own for the field's response): 13 s on 16 vCPUs (AMD EPYC).", "pydefect, finite-size charge corrections, 19 runs: 2 to 5 s each on 4 vCPUs, summing to 58 s.", "Its runs, timed or not, include those on the perfect crystal, and the semilocal search for the defect's structures."]}}